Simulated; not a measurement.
{"conductor": "MoSi2 (C11b)", "boundary": "(112)[1-10] symmetric tilt boundary", "disorientation_deg": 60, "guest": "S in place of Mo", "series": ["The resistance that guests add to the (112)[1-10] symmetric tilt boundary of MoSi2 (C11b)", "The resistance that S adds to conductors' grain boundaries"], "method": "Landauer transmission at zero bias between two semi-infinite perfect crystals, from plane-wave PAW DFT in our DFT code, in r²SCAN, PBEsol and LAK (the meta-GGA of Lebeda, Aschebrock and Kümmel), all on one structure. The junction's potential comes from a slab of 107 atoms, with about 25 Å or more of each crystal, k-points that span 38 Å or more, a Gaussian smearing of 0.1 eV and no search for lower electronic states. The program then solved that slab again with Fermi–Dirac occupations at 300 K, on k-points that it chose for an error of 1% in the resistance (676 inequivalent ones in r²SCAN, where the table of runs counts the first run's). Each crystal's potential comes from a bulk run of its own. The plane waves fade out smoothly around 450 eV in r²SCAN, 300 eV in PBEsol and 570 eV in LAK. The conductance per area, G, is averaged over the electrons' energies at 300 K, with the atoms at rest, and is summed over 1,447 inequivalent k-points in r²SCAN, which the program refined. With G₁ and G₂ the perfect crystals' ballistic conductances, the specific resistance is 1/G − (1/G₁ + 1/G₂)/2, a formula that takes the arriving electrons' directions to be randomised. 1 fΩ m² is 10⁻¹⁵ Ω m². Those sizes and methods are of the cell with 4.89 guests per nm². The clean boundary has the same cutoffs, in its own repeat.", "structure_found_by": "The clean boundary is flat, ordered and at 0 K. 1,605 trials on interatomic potentials, ranked by the learned potential PET-MAD, proposed its forms, at the crystal's own composition. r²SCAN relaxed the best in a periodic bicrystal, whose boundaries are about 14 Å apart, and this is the lowest that ended soundly, or the simplest that ties with it. It was then set between two perfect crystals at r²SCAN's lattice, which were held at the offset of that bicrystal's grains, and r²SCAN relaxed the 21 Å between them again, in a slab with about 7 Å or more of each. At 1.22 guests per nm², a learned potential proposed the guest's sites, r²SCAN relaxed 2 of them, and the lowest sound one was taken. Each denser cell starts from that site in a smaller repeat, with no new search, so it needn't be the lowest form at its coverage, and whether it would form wasn't calculated. Every cell was relaxed as a bicrystal with guests at one of its two boundaries, whose grains could part and slide, and then between perfect crystals as the clean one was. The guests are an ordered array, and not a random one. The dilute guest had no moment over 0.1 μB, so no cell has spin.", "tests": "On 15 ordered grain boundaries in 11 conductors, 25 Å of each crystal in the slab changed the resistance by at most 0.5%. Relaxing a region about 10 Å thicker around each of those boundaries changed its resistance by at most 2%. As a second code, SIESTA with TBtrans repeated 200 of our smaller ordered boundaries in PBEsol, on the same structures and by the same formula. Of those, 95 had a guest, and 183 were drawn at random. It gave no result on 2 more. Our DFT code's whole resistance differed from SIESTA's by a median 1.3%, and by at most 20%. In seven null tests, in which the guest was the host's own atom in a shaken supercell, the resistance came within 1.5% of the clean boundary's, and our margin for a real change is twice that. Without the refined run, what the guests add in the main method moved by a median 0.2% of the clean boundary's resistance, and by at most 3%, in 51 cells of 19 cases. A null test at copper's coherent twin was then 3.6% off, so without that run the margin is 7% at a boundary that reflects under a tenth. None of those 51 cells was of this crystal.", "lab_check": "We found no usable measurement of what a known amount of an impurity adds to a boundary's resistance. On elemental metals' clean boundaries this method missed its lab check, as in earlier studies, since real polycrystals resisted up to several times as much.", "the_dilute_site": {"about": "In r²SCAN, PBEsol and RPBE, on r²SCAN's structures, scaled to each method's lattice, at a fixed length and at 0 K. A negative energy favours the boundary over the guest's lowest such site in the bulk. That form was also relaxed in a larger cell, of 432 sites, and these energies count from there. In 20 tests, twice the area moved such an energy by about 0.04 eV on average (3 to 6% of the mean size), and by 0.2 eV at most. The lab check above isn't of these energies.", "sort": "in place of Mo", "distance_from_the_boundary's_plane_A": 0.0, "segregation_energy_eV": {"r²SCAN": -2.14, "PBEsol": -2.03, "RPBE": -1.96}}, "by_coverage": [{"guests_per_nm2": 1.22, "guests'_spacing_along_their_rows_and_between_those_A": [9.1, 9.1], "doubts": ["Some of these results are doubtful; see the notes after them."], "results": {"r²SCAN": {"specific_resistance_fOhm_m2": 21.2, "conductance_per_fOhm_m2": 0.03466, "perfect_crystal's_ballistic_conductance_per_fOhm_m2": 0.13, "percent_of_channels_reflected": 73.3, "program's_estimate_of_the_k_sum's_error_in_the_conductance_percent": 1.0}, "PBEsol": {"specific_resistance_fOhm_m2": 18.2, "conductance_per_fOhm_m2": 0.0398, "perfect_crystal's_ballistic_conductance_per_fOhm_m2": 0.144, "percent_of_channels_reflected": 72.4, "program's_estimate_of_the_k_sum's_error_in_the_conductance_percent": 1.0}, "LAK": {"specific_resistance_fOhm_m2": 24.7, "conductance_per_fOhm_m2": 0.03005, "perfect_crystal's_ballistic_conductance_per_fOhm_m2": 0.116, "percent_of_channels_reflected": 74.1, "program's_estimate_of_the_k_sum's_error_in_the_conductance_percent": 1.0}}, "clean_boundary's_specific_resistance_fOhm_m2": {"r²SCAN": 14.8, "PBEsol": 13.7, "LAK": 16.4}, "added_resistance_fOhm_m2": {"r²SCAN": 6.3, "PBEsol": 4.5, "LAK": 8.3}, "added_as_percent_of_the_clean": {"r²SCAN": 43, "PBEsol": 33, "LAK": 51}, "agreement": "All 3 methods with a value have it raise the resistance, by 33% to 51%.", "in_r²SCAN": {"guest's_neighbours_within_1.25_times_its_shortest_bonds_A": {"Si": [2.34, 2.34, 2.65, 2.65], "Mo": [2.57, 2.57]}, "widening_over_the_clean_boundary_A": 0.07, "grains'_slide_from_the_start_A": 0.0, "largest_change_in_a_distance_under_3.5_A_from_the_start_A": 0.02, "guest's_Bader_charge_e": "left out, as the program doubted its basins"}, "notes_on_the_results": {"doubts": ["In r²SCAN and PBEsol and LAK this cell or the clean one lacks the second, refined self-consistent run, so their difference is less sure.", "That matters more in this crystal. ", "In the transmission's longer slab r²SCAN leaves a force of 0.11 eV/Å on a relaxed atom.", "In r²SCAN, PBEsol and LAK: a crystal has few channels. "]}}, {"guests_per_nm2": 2.44, "guests'_spacing_along_their_rows_and_between_those_A": [6.4, 6.4], "doubts": ["Some of these results are doubtful; see the notes after them."], "results": {"r²SCAN": {"specific_resistance_fOhm_m2": 14.4, "conductance_per_fOhm_m2": 0.04533, "perfect_crystal's_ballistic_conductance_per_fOhm_m2": 0.13, "percent_of_channels_reflected": 65.1, "program's_estimate_of_the_k_sum's_error_in_the_conductance_percent": 1.0}, "PBEsol": {"specific_resistance_fOhm_m2": 12.1, "conductance_per_fOhm_m2": 0.05252, "perfect_crystal's_ballistic_conductance_per_fOhm_m2": 0.144, "percent_of_channels_reflected": 63.6, "program's_estimate_of_the_k_sum's_error_in_the_conductance_percent": 0.9}, "LAK": {"specific_resistance_fOhm_m2": 16.3, "conductance_per_fOhm_m2": 0.04011, "perfect_crystal's_ballistic_conductance_per_fOhm_m2": 0.116, "percent_of_channels_reflected": 65.5, "program's_estimate_of_the_k_sum's_error_in_the_conductance_percent": 1.0}}, "clean_boundary's_specific_resistance_fOhm_m2": {"r²SCAN": 14.8, "PBEsol": 13.7, "LAK": 16.4}, "added_resistance_fOhm_m2": {"r²SCAN": -0.5, "PBEsol": -1.6, "LAK": 0.0}, "added_as_percent_of_the_clean": {"r²SCAN": -3, "PBEsol": -12, "LAK": 0}, "agreement": "The change is within our margin of 3% in some of the methods.", "in_r²SCAN": {"guest's_neighbours_within_1.25_times_its_shortest_bonds_A": {"Si": [2.34, 2.34, 2.65, 2.65], "Mo": [2.59, 2.59]}, "widening_over_the_clean_boundary_A": 0.16, "grains'_slide_from_the_start_A": 0.0, "largest_change_in_a_distance_under_3.5_A_from_the_start_A": 0.18, "guest's_Bader_charge_e": "left out, as the program doubted its basins"}, "notes_on_the_results": {"doubts": ["The methods differ by more than twofold on what the guest adds, so its size is unsettled.", "In r²SCAN and PBEsol and LAK this cell or the clean one lacks the second, refined self-consistent run, so their difference is less sure.", "That matters more in this crystal. ", "In the transmission's longer slab r²SCAN leaves a force of 0.11 eV/Å on a relaxed atom.", "In r²SCAN, PBEsol and LAK: a crystal has few channels. "]}}, {"guests_per_nm2": 4.89, "guests'_spacing_along_their_rows_and_between_those_A": [4.5, 4.5], "doubts": ["Some of these results are doubtful; see the notes after them."], "results": {"r²SCAN": {"specific_resistance_fOhm_m2": 30.5, "conductance_per_fOhm_m2": 0.0262, "perfect_crystal's_ballistic_conductance_per_fOhm_m2": 0.13, "percent_of_channels_reflected": 79.9, "program's_estimate_of_the_k_sum's_error_in_the_conductance_percent": 0.8}, "PBEsol": {"specific_resistance_fOhm_m2": 21.4, "conductance_per_fOhm_m2": 0.03537, "perfect_crystal's_ballistic_conductance_per_fOhm_m2": 0.144, "percent_of_channels_reflected": 75.5, "program's_estimate_of_the_k_sum's_error_in_the_conductance_percent": 0.7}, "LAK": {"specific_resistance_fOhm_m2": 43.0, "conductance_per_fOhm_m2": 0.01937, "perfect_crystal's_ballistic_conductance_per_fOhm_m2": 0.116, "percent_of_channels_reflected": 83.4, "program's_estimate_of_the_k_sum's_error_in_the_conductance_percent": 0.8}}, "clean_boundary's_specific_resistance_fOhm_m2": {"r²SCAN": 14.8, "PBEsol": 13.6, "LAK": 16.3}, "added_resistance_fOhm_m2": {"r²SCAN": 15.7, "PBEsol": 7.8, "LAK": 26.7}, "added_as_percent_of_the_clean": {"r²SCAN": 106, "PBEsol": 57, "LAK": 164}, "agreement": "All 3 methods with a value have it raise the resistance, by 57% to 164%.", "in_r²SCAN": {"guest's_neighbours_within_1.25_times_its_shortest_bonds_A": {"Si": [2.38, 2.38, 2.84, 2.84], "Mo": [2.68, 2.68]}, "widening_over_the_clean_boundary_A": 0.44, "grains'_slide_from_the_start_A": 0.01, "largest_change_in_a_distance_under_3.5_A_from_the_start_A": 0.51, "guest's_Bader_charge_e": -0.98}, "notes_on_the_results": {"doubts": ["The methods differ by more than twofold on what the guest adds, so its size is unsettled.", "In the transmission's longer slab r²SCAN leaves a force of 0.11 eV/Å on a relaxed atom.", "In r²SCAN, PBEsol and LAK: a crystal has few channels. "]}}], "the_boundary": {"about": "In r²SCAN, for the clean boundary in the periodic bicrystal. A bond joins unlike atoms within 3.28 Å. An atom is disturbed if its neighbours lie, as a root mean square, over a tenth of the shortest bond from their places in either grain.", "lattice_constants_A": [3.202, 3.202, 7.818], "energy_J_m2": 1.623, "excess_volume_A3_per_A2": 0.39, "repeat's_area_A2": 20.5, "the_boundary's_plane_is": "a mirror", "disturbed_atoms_per_nm2": 34.2, "net_bonds_missing_per_nm2": 9.8, "shortest_distances_A": {"bicrystal": {"Mo–Mo": 3.16, "Mo–Si": 2.44, "Si–Si": 2.26}, "bulk": {"Mo–Mo": 3.2, "Mo–Si": 2.6, "Si–Si": 2.58}}}, "structure_at_4.89_guests_per_nm2": {"guest's_place_among_the_atoms_between_counted_from_0": 15, "repeat_in_the_plane_A": [[4.528, 0.0, 0.0], [0.0, 4.5174, 0.0]], "lower_crystal": {"fills_the_heights_below_A": 3.789, "vectors_A": [[0.0, 4.5174, 0.0], [-4.528, 0.0, 0.0], [2.264, 1.1347, 1.9591]], "atoms_A": [["Mo", 3.421, 3.961, 6.07], ["Si", 3.421, 1.692, 7.384], ["Si", 3.421, -0.536, 8.675]]}, "atoms_between_A": [["Mo", 1.157, 2.824, 4.114], ["Si", 3.421, 1.708, 4.748], ["Si", 1.157, 0.555, 5.426], ["Mo", 3.422, 3.957, 6.074], ["Si", 1.157, 2.845, 6.714], ["Si", 3.421, 1.688, 7.382], ["Mo", 1.157, 0.571, 8.03], ["Si", 3.427, 3.983, 8.686], ["Si", 1.166, 2.82, 9.344], ["Mo", 3.422, 1.714, 9.981], ["Si", 1.162, 0.559, 10.611], ["Si", 3.392, 3.977, 11.37], ["Mo", 1.147, 2.787, 11.952], ["Si", 3.348, 1.778, 12.576], ["Si", 0.61, 0.431, 13.133], ["S", 2.369, 3.067, 14.322], ["Si", 0.613, 0.432, 15.511], ["Si", 3.353, 1.781, 16.067], ["Mo", 1.152, 2.789, 16.691], ["Si", 3.398, 3.979, 17.274], ["Si", 1.168, 0.561, 18.032], ["Mo", 3.429, 1.716, 18.663], ["Si", 1.173, 2.822, 19.3], ["Si", 3.434, 3.985, 19.958], ["Mo", 1.164, 0.574, 20.614], ["Si", 3.429, 1.69, 21.262], ["Si", 1.166, 2.847, 21.929], ["Mo", 3.43, 3.96, 22.569], ["Si", 1.166, 0.557, 23.218], ["Si", 3.43, 1.71, 23.895], ["Mo", 1.166, 2.826, 24.529]], "upper_crystal": {"fills_the_heights_above_A": 24.855, "vectors_A": [[0.0, -4.5174, 0.0], [4.528, 0.0, 0.0], [-2.264, -1.1347, 1.9591]], "atoms_A": [["Mo", 3.43, -2.802, 18.655], ["Si", 3.43, -0.534, 19.968], ["Si", 3.43, 1.695, 21.259]]}}, "run_times": ["r²SCAN relaxation between two leads, in our DFT code (53 atoms): 12 s on one H200.", "r²SCAN relaxation of a bicrystal and its third vector, in our DFT code, 2 runs (84 to 168 atoms): 45 to 325 s each on 32 vCPUs (AMD EPYC, Intel Xeon).", "r²SCAN relaxation of a bicrystal and its third vector, in our DFT code, 2 runs (84 to 168 atoms): 9 to 12 s each on one H200.", "r²SCAN relaxation between two leads, in our DFT code, 2 runs (106 to 212 atoms): 14 to 25 s each on one H100.", "r²SCAN transmission in our DFT code, 3 runs (107 to 428 atoms): 277 to 1,072 s each on one H100.", "PBEsol transmission in our DFT code, 4 runs (107 to 428 atoms): 87 to 643 s each on one H100.", "LAK transmission in our DFT code, 3 runs (107 to 428 atoms): 398 to 1,786 s each on one H100.", "r²SCAN transmission in our DFT code (107 atoms): 742 s on 32 vCPUs (Intel Xeon).", "PBEsol transmission in our DFT code (107 atoms): 229 s on 32 vCPUs (AMD EPYC).", "LAK transmission in our DFT code (107 atoms): 1,507 s on 32 vCPUs (Intel Xeon).", "r²SCAN relaxation of a bicrystal and its third vector, in our DFT code, 2 runs (42 atoms): 14 to 74 s each on 16 vCPUs (AMD EPYC).", "r²SCAN relaxation between two leads, in our DFT code (53 atoms): 97 s on 32 vCPUs (Intel Xeon).", "r²SCAN transmission in our DFT code (107 atoms): 157 s on one H200.", "LAK transmission in our DFT code (107 atoms): 167 s on one H200."]}